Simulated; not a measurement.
{"formula": "Ca2SiO4", "space_group": "P2_1/c", "property": "pair of antisites", "of": {"defect": "Ca and Si on each other's sites", "ends_as": "another defect, in which an exchanged atom lies far from the site that it was given", "charge": 0}, "method": {"name": "r²SCAN supercell, relaxed in a fixed cell", "program": "dft", "known_error": "It wasn't checked against measurement; in seven tests a larger cell changed it by up to 0.34 eV, and may change it by more where the two atoms aren't neighbours or leave their sites."}, "notes": ["Two nearby atoms of unlike elements, from among Ca and Si, were exchanged in a supercell of 112 atoms that repeats every 11.5 Å, and all atoms were relaxed in the fixed cell.", "Only the neutral defect was calculated, though in a crystal with a gap a charged one may cost less.", "An element's sites are numbered in the order in which the structure lists them.", "The remaining notes are on the crystal's structure and ground state.", "A real form can lie above another if it is made at high pressure or temperature. DFT can also misrank two forms, as r²SCAN puts rutile above anatase, and hcp Co above bcc.", "The gap in r²SCAN is typically 20 to 30% too narrow, by our tests."], "caution": "Some of these results are doubtful; see the notes after them.", "values": {"energy_to_exchange_two_nearby_atoms_eV": 5.8}, "structure": {"cell": {"a": 5.505, "b": 6.738, "c": 10.387, "beta": 117.03}, "sites": [["Ca", "4e", 0.017, 0.0023, 0.2985], ["Ca", "4e", 0.2952, 0.6562, 0.5688], ["Si", "4e", 0.3494, 0.2184, 0.5817], ["O", "4e", 0.1499, 0.1679, 0.1375], ["O", "4e", 0.2752, 0.1704, 0.9271], ["O", "4e", 0.2755, 0.5138, 0.0583], ["O", "4e", 0.3287, 0.7501, 0.3066]], "relaxed_in": "r²SCAN", "starting_structure": "a measured one from the Crystallography Open Database"}, "ground_state": {"method": "r²SCAN", "program": "dft", "energy_above_hull_meV_per_atom": 14, "magnetic_order": "none"}, "notes_on_the_results": {"notes": ["The cheapest pair is Ca1–Si (3.04 Å), whose exchange takes 5.80 eV.", "The exchanged Si ends 1.5 Å from the site that it was given, so the energy is that of what the swap turns into, and not of a plain pair of antisites. The distances that shorten by 0.4 Å or more, to under 3.6 Å, are 2 O–Si from 2.40 to 1.61 Å, 1 O–Si from 2.63 to 1.61 Å, 1 Ca–Ca from 3.80 to 3.27 Å, 1 O–Si from 3.48 to 1.72 Å, 1 Ca–Si from 4.10 to 2.94 Å, 1 Ca–O from 3.32 to 2.59 Å and 22 more, which may include new bonds. Besides, 1 Si, 1 Ca and 4 O move by 0.7 to 1.6 Å.", "The crystal's gap in r²SCAN is 5.64 eV, and the swap leaves no level deep in it, and no free electrons or holes. Its filled levels lie up to about 0.2 eV above the valence band.", "A learned potential (PET-OMat) gave DFT its first guesses. It also pushed the atoms around this pair to look for other minima, and the lowest that it reached in that way led DFT to the same energy as another starting structure. Also relaxed: Ca2–Si (3.27 Å), 0.92 eV higher. Further pairs were relaxed only with that potential, which puts Ca1–Si (3.18 Å), Ca2–Si (3.13 Å), Ca1–Si (3.46 Å) and Ca2–Si (2.96 Å) higher, though it can misrank them.", "The remaining notes are on the crystal's structure and ground state.", "The crystal lies 14 meV per atom above another structure of this formula, a measured one (COD 9014595) in space group Pnma."]}, "run_times": {"this_property": ["The learned potential PET-OMat, relaxations of a supercell with an antisite pair (112 atoms, 6 defect positions): 2.7 min on 16 vCPUs (Intel Xeon).", "r²SCAN relaxation in a fixed cell, 4 runs (112 atoms, 4 k-points): from 37 s (5 steps) to 56 s (6 steps) on 16 vCPUs (AMD EPYC), summing to 3.1 min.", "r²SCAN single point, 8 runs: from 12 s (28 atoms, 64 k-points) to 89 s (112 atoms, 16 k-points) on 16 vCPUs (AMD EPYC), summing to 6.5 min.", "r²SCAN single point (28 atoms, 16 k-points): 12 s on 4 vCPUs (AMD EPYC).", "Together these used 3.3 vCPU-hours.", "Its runs, timed or not, include those on the perfect crystal."]}}